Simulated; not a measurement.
{"formula": "NaSi", "space_group": "C2/c", "property": "point defect", "of": {"defect": "P on Si's site", "site": ["Si", "8f", 0.0644, 0.1973, 0.6912]}, "method": {"name": "r²SCAN supercell at one k-point, searched from several starting structures in PBEsol, corrected for its size, and set against HSE06's band edges", "program": "VASP 6.6.1, with our DFT code for the band edges and the permittivity, and pydefect 0.10.1 for the correction"}, "notes": ["Charges from +1 to −1 were calculated, in a supercell of 48 atoms whose images lie 11.1 Å apart. There, at one mean-value k-point, away from Γ, VASP relaxed twelve defect structures with PBEsol, and then, with r²SCAN, the best at each charge that the defect held. A relaxation stops, often at its first step in the second functional, once it is predicted to gain under 4 meV more in the first or 8 meV in the second, and that gain is counted. One that runs out of steps may have up to 50 meV left. The size correction (after Kumagai and Oba) uses a static permittivity of 12.3 to 16.2 by axis. Of two sites it is on the one that is lowest at a charge of +1, by 0.05 eV in PBEsol. Its other charges were started only there, and on another site its levels may differ.", "Aligned by the mean electrostatic potential, HSE06's valence-band top lies 0.19 eV below r²SCAN's, and its conduction-band bottom 0.01 eV below r²SCAN's, whose gap is 1.50 eV with the supercell's settings. Unless it is said below, a deep level stays put while those edges move, so its depth changes by that edge's shift.", "The remaining notes are on the crystal's structure and ground state.", "The gap in r²SCAN is typically 20 to 30% too narrow, by our tests."], "caution": "Some of these results are doubtful; see the notes after them.", "structure": {"cell": {"a": 12.096, "b": 6.43, "c": 11.062, "beta": 118.26}, "sites": [["Na", "8f", 0.1348, 0.0907, 0.4563], ["Na", "8f", 0.1455, 0.3358, 0.1439], ["Si", "8f", 0.0644, 0.1973, 0.6912], ["Si", "8f", 0.0951, 0.4557, 0.8583]], "relaxed_in": "r²SCAN", "starting_structure": "a measured one from the Crystallography Open Database"}, "values": {"host_band_gap_eV": 1.68, "stable_charges": [1, 0, -1], "transition_levels": [{"charges": "+1/0", "above_valence_band_eV": 1.07, "below_conduction_band_eV": 0.6, "kind": "electron localised at the defect"}, {"charges": "0/-1", "above_valence_band_eV": null, "below_conduction_band_eV": null}], "formation_energy_with_fermi_level_at_valence_band_top_eV": {"+1": -0.03, "0": 1.04, "-1": 2.54}, "formation_energy_with_fermi_level_in_mid_gap_eV": 0.81, "growth_for_these_energies": {"favours_the_defect": "most", "chemical_potentials_from_elements_at_0_K_eV": {"P": -1.46, "Si": 0.0}, "in_equilibrium_with": ["elemental Si", "solid Na₃P from the Materials Project"]}, "unpaired_electrons": {"+1": 0, "0": 1, "-1": 0}, "capture_of_a_carrier": {"charge_before": 0, "captures": "hole", "zero_phonon_line_eV": 1.07, "relaxation_energy_eV": 0.93, "mean_phonon_energy_meV": 21, "huang_rhys_factor": 43.6, "classical_barrier_to_nonradiative_capture_eV": 0.01, "emission_peak_if_radiative_eV": null, "emission_width_at_300_K_eV": null}}, "ground_state": {"method": "r²SCAN", "program": "our DFT code", "energy_above_hull_meV_per_atom": 0, "magnetic_order": "none"}, "notes_on_the_results": {"notes": ["At the level (+1/0) the electron is localised on and around one Si (one with 1 P and 2 Si neighbours). Its energy is taken from the orbital that it fills, in the distorted cell with that orbital empty, since r²SCAN would spread it out, and moves with the conduction-band bottom from r²SCAN to HSE06. The level (0/−1) isn't settled, since if the localised electron comes out too deep, it comes out too near the conduction band. The crossing (+1/−1) doesn't depend on that, and lies 1.28 eV above the valence-band top.", "At a charge of +1, it has 3 Si at 2.30 to 2.35 Å and 1 Na at 2.84 Å, where Si had 3 Si at 2.38 to 2.46 Å and 1 Na at 2.86 Å. At a charge of −1, it has 2 Si at 2.32 to 2.40 Å and 1 Na at 2.88 Å, where Si had 3 Si at 2.38 to 2.46 Å and 1 Na at 2.86 Å (of which 1 Si is now 3.40 Å away), and lies 0.5 Å off the site. At a charge of 0 the defect has the localised electron. 39% of its orbital is on one Si, with 30% on one P nearby. The Si's bond to P, of 2.35 Å, lengthens by 0.61 Å, and its 2 bonds to Si, of 2.38 Å, lengthen by 0.01 Å. The Si moves 0.47 Å relative to those neighbours. A bond breaks between one P and one Si, which part from 2.35 to 2.96 Å.", "At a charge of 0 the defect can capture a hole from the valence-band top, which frees 1.07 eV. The atoms then move, by 3.7 amu^½ Å in mass-weighted distance, and give 0.93 eV to phonons, so the emission peaks at 0.15 eV. Of that relaxation, 0.11 eV is the correction for the cell's size, mostly for the ions' polarisation beyond it. The motion and its forces are only those within the cell. By the forces that set off that motion, the phonons' mean energy is 21 meV, and so the Huang–Rhys factor is 44. That makes the band 0.33 eV wide at half its height in the cold, and 0.53 eV at 300 K. The two states' parabolas cross 0.01 eV up, which is the classical barrier to capture without light. Any error in HSE06's gap passes into these energies. Stiff modes rule the phonons' mean energy, so the Huang–Rhys factor is a lower bound. By these energies so much of what the capture frees goes to phonons that it would hardly give light, so its peak and width are only for information. In our tests in GaN, this method's emission peaks were 0.15 to 0.9 eV too low.", "These numbers aren't settled, and are only for information. Counted from the valence-band top, the runs put the level (0/−1) at 1.49 eV.", "With the Fermi level less than 0.03 eV above the valence-band top its energy is below zero, so it would form until it had pushed the Fermi level back.", "The charge 0 is stable by only 0.21 eV, which is within this method's error, so it may not be stable at all. Only the nearest neighbours are listed, so longer bonds may be left out."], "on_the_method": {"known_error": "Twenty donors' levels were 0.15 eV from measured ones on average, but the seven deeper than 0.1 eV were 0.4 off and the worst 1.4; formation energies were 0.5 eV off for Schottky and Frenkel pairs, nearly all in halides, and a like calculation of neutral oxygen vacancies was 0.8 eV off."}}, "run_times": {"this_property": ["Our DFT code, r²SCAN single point (16 atoms, 24 k-points): 5 s on 4 vCPUs (AMD EPYC).", "Our DFT code, HSE06 single point with band energies (16 atoms, 60 k-points, bands at 4 k-points): 2.6 min on 32 vCPUs (Intel Xeon).", "Our DFT code, r²SCAN single point with band energies (16 atoms, 60 k-points, bands at 4 k-points): 8 s on 4 vCPUs (AMD EPYC 9R45).", "Our DFT code, r²SCAN DFPT Γ-point phonons, permittivity and Born charges with their ground state (16 atoms, 48 k-points, further k-points of its own for the field's response): 78 s on 16 vCPUs (AMD EPYC).", "pydefect, finite-size charge corrections, 18 runs: 2 to 4 s each on 4 vCPUs, summing to 48 s.", "Its runs, timed or not, include those on the perfect crystal, and any on an element, but not those behind its hull of competing phases."]}}